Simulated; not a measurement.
{"formula": "ScCoPt2", "space_group": "P4/mmm", "property": "optical response and colour of a metal", "method": {"name": "r²SCAN", "program": "dft", "known_error": "In our tests on 21 metals, its reflectance near 633 nm missed the measured one by 4 percentage points in the median, but by 19 to 28 in copper, TiN and AuAl₂, and in an earlier test by 38 in VN."}, "notes": ["The spectrum is that of independent particles, without local fields or spin–orbit coupling. The free electrons' damping isn't calculated, but taken as 0.1 eV. The transitions between bands are smeared by 0.1 eV, and their lifetimes, which would smooth peaks and dips, are left out.", "A reflectance is a flat surface's at normal incidence, and the colour is that of its mirror reflection in daylight. They and ε are means over polarisations. The film is free-standing and has that mean ε, and the sunlight is AM1.5G. The sphere is far smaller than the wavelength, and a value for a range is a mean over photon energy.", "These are the figures of the magnetic order that is given, and can change much with that order. The plasma energy and colour can be far off if the moments are false. Its magnetic order, with its orbitals, has less symmetry than the structure, and so adds to any difference between polarisations. Domains, or warmth, would average that part out.", "The lowest plasmon is taken as the first energy at which ε₁ rises through zero with an ε₂ under 2, or under 5 if that zero is sharp. The strongest peak of energy loss can lie far higher. Over 8 eV ε₁ often grazes zero, so the plasmon can be many eV wide, and another zero could have counted. Its energy hasn't been tested against measurement.", "The remaining notes are on the crystal's structure and ground state.", "r²SCAN puts the magnetic metals Cr, Fe and Co too low in energy beside many of their compounds, so one that has been made can seem unstable, most of all where that element is among its competing phases.", "r²SCAN can give a metal moments that are too large, or that the real one lacks, and can choose the wrong order."], "caution": "The crystal's structure or ground state is in some doubt; see the notes after the results.", "values": {"unscreened_plasma_energy_of_free_electrons_eV": 4.38, "polarisation_of_plasmon_and_onset": "along c", "lowest_plasmon_eV": 12.41, "interband_onset_eV": null, "reflectance_percent": {"450 nm": 60, "550 nm": 56, "633 nm": 53, "650 nm": 53}, "permittivity_at_633_nm": {"ε1": 16, "ε2": 27}, "interband_ε2": {"0.5 eV": 30, "0.75 eV": 28, "1 eV": 24, "1.25 eV": 19, "1.5 eV": 19, "2 eV": 28, "3 eV": 21, "5 eV": 8.7}, "colour_CIELAB": {"L*": 80, "a*": 0, "b*": -4, "C*": 4}, "sunlight_absorbed_by_an_opaque_piece_percent": 44, "daylight_through_a_10_nm_film_percent": 14, "width_of_hyperbolic_range_eV": null, "absorption_of_a_small_sphere_in_water_um2_per_um3": {"400 to 700 nm": 8.9, "700 to 1350 nm": 5.1}, "mean_interband_ε2_from_800_to_2500_nm": 23}, "structure": {"cell": {"a": 3.991, "c": 3.788}, "sites": [["Sc", "1a", 0, 0, 0], ["Co", "1c", 0.5, 0.5, 0], ["Pt", "2e", 0, 0.5, 0.5]], "relaxed_in": "r²SCAN", "starting_structure": "a calculated one from the Alexandria database"}, "ground_state": {"method": "r²SCAN", "program": "dft", "energy_above_hull_meV_per_atom": 62, "magnetic_order": "antiferromagnetic"}, "notes_on_the_results": {"notes": ["The free electrons' plasma energy is 4.38 eV (4.1 across c and 4.8 along c). The plasmon is given for light polarised along c, where the crystal conducts best. That polarisation's ε₁ first rises through zero at 1.25 eV, but with an ε₂ of 19 that is too damped to count as a plasmon. The lowest zero that is sharp, or has little loss, is the plasmon at 12.41 eV.", "Up to 8 eV, the mean ε₂ of the transitions between bands has a local peak of 31 at 2.5 eV. For light polarised along c, the ε₂ of the transitions between bands is already over 1 at 0.3 eV, the lowest energy that is looked at, so no onset is given. A clear window, in which it stays under 1 just above the plasmon, is looked for only where the plasmon lies under 5 eV.", "At 633 nm, by axis, ε is 18 + 32i across c and 11 + 18i along c. Depending on the polarisation, it reflects 56% across c and 47% along c, a contrast of 10 points by the unrounded values.", "The absorption of a small sphere of it in water has no strong, clear peak between 0.5 and 5 eV, but rises to 61 μm² per μm³ by 5 eV. The sphere's plasmon needs ε₁ near −3.5 and a small ε₂.", "From 0.65 eV to 1.24 eV, ε₁ is negative for one polarisation and positive for another, and that is the widest of several such stretches. But to count as hyperbolic it has to be larger in size than ε₂ in both, and no such range is 0.05 eV wide. Within that stretch it comes nearest at 1.01 eV, where ε is 1.5 + 26i across c and −8.0 + 24i along c.", "The order of its spins splits polarisations that the structure makes alike, so its contrast between polarisations and any hyperbolic range may owe something to that order, and aren't given as values.", "The remaining notes are on the crystal's structure and ground state.", "In its magnetic order, a distortion strains the crystal by up to 2.0%, which is averaged out in the structure that is given."]}, "run_times": {"this_property": ["r²SCAN single point with independent-particle optics (8 atoms, 1,728 k-points, 144 bands, k·p interpolation between the k-points, spin-polarised): 2.2 min on 16 vCPUs (AMD EPYC)."]}}